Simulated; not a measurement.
{"formula": "Sc2TiPd3", "space_group": "Cmmm", "property": "electric field gradients and quadrupole couplings", "method": {"name": "r²SCAN", "program": "our DFT code", "known_error": "In our tests on 74 crystals, 83 quadrupole couplings of various elements lay typically 10% from the measured ones, and within 25% four times in five, though small ones can be far off."}, "notes": ["The gradients are for atoms at rest. Vzz is the tensor's principal value of largest size. A coupling is the size of eQVzz/h, for the isotope's tabulated quadrupole moment Q (Stone, IAEA, INDC(NDS)-0833, 2021). A site's number counts its element's sites in the structure's order."], "caution": "Some of these results are doubtful; see the notes after them.", "values": {"sites": {"Sc": {"Vzz_1e21_V_per_m2": -0.95, "asymmetry": 0.92, "Vzz_axis": "along a", "isotope": "45Sc", "quadrupole_coupling_size_MHz": 5.07, "highest_NQR_line_MHz": 0.988}, "Ti": {"Vzz_1e21_V_per_m2": 1.59, "asymmetry": 0.18, "isotope": "49Ti", "quadrupole_coupling_size_MHz": 9.52, "highest_NQR_line_MHz": 2.03}, "Pd1": {"Vzz_1e21_V_per_m2": 2.23, "asymmetry": 0.33, "isotope": "105Pd", "quadrupole_coupling_size_MHz": 35.6, "highest_NQR_line_MHz": 10.5}, "Pd2": {"Vzz_1e21_V_per_m2": -1.9, "asymmetry": 0.38, "isotope": "105Pd", "quadrupole_coupling_size_MHz": 30.3, "highest_NQR_line_MHz": 8.85}}}, "structure": {"cell": {"a": 4.539, "b": 14.317, "c": 3.198}, "sites": [["Sc", "4i", 0, 0.3301, 0], ["Ti", "2a", 0, 0, 0], ["Pd", "2c", 0.5, 0, 0.5], ["Pd", "4j", 0, 0.1446, 0.5]], "relaxed_in": "r²SCAN", "starting_structure": "a calculated one from the Alexandria database"}, "ground_state": {"method": "r²SCAN", "program": "our DFT code", "energy_above_hull_meV_per_atom": 49, "magnetic_order": "none"}, "notes_on_the_results": {"notes": ["The gradient at Pd1 and Pd2 is what is left of large parts that cancel. In our repeats of gradients over 0.3 × 10²¹ V/m² that passed our other checks, our DFT code's and VASP's sizes differed by over a quarter at 3 of 36 sites of Pd and 12 of 55 of Pt.", "At Ti, Pd1 and Pd2, a coarser mesh of k-points may change the gradient by up to a quarter, or by 0.04 × 10²¹ V/m² where it is small.", "Where the asymmetry is near 1, Vzz's sign and axis say little."]}, "run_times": {"this_property": ["Our DFT code, r²SCAN single point with electric field gradients (6 atoms, 3,672 k-points): 21 s on 16 vCPUs (AMD EPYC).", "Our DFT code, r²SCAN single point with electric field gradients (6 atoms, 1,800 k-points): 29 s on 4 vCPUs (AMD EPYC).", "Together these used 7.5 vCPU-minutes."]}}